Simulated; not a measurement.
{"formula": "ZnSnSbAs", "space_group": "Cc", "property": "point defect", "of": {"defect": "Sn on Zn's site"}, "method": {"name": "r²SCAN+rVV10 supercell at one k-point, searched from several starting structures in PBEsol, corrected for its size, and set against HSE06's band edges", "program": "VASP 6.6.1, with our DFT code for the band edges and the permittivity, and pydefect 0.10.1 for the correction"}, "notes": ["Charges from +2 to 0 were calculated, in a supercell of 48 atoms whose images lie 11.3 Å apart. There, at one mean-value k-point, away from Γ, VASP relaxed eleven defect structures with PBEsol, and then, with r²SCAN+rVV10, the best at each charge that the defect held. A relaxation stops, often at its first step in the second functional, once it is predicted to gain under 4 meV more in the first or 8 meV in the second, and that gain is counted. One that runs out of steps may have up to 50 meV left. The size correction (after Kumagai and Oba) uses a static permittivity of 14.4 to 17.0 by axis, from our DFT code's perturbation theory with r²SCAN. That functional gives this crystal a direct gap of only 0.19 eV, so the permittivity is a rough one, from a coarse k-mesh that avoids the points of high symmetry.", "The remaining notes are on the crystal's structure and ground state.", "The ground state's two gaps alone don't show whether spin–orbit coupling has inverted the bands.", "With spin–orbit coupling a gap in r²SCAN+rVV10 is usually too narrow, unless the bands are inverted, so it needn't be nearer the real one than the gap without."], "caution": "Some of these results are doubtful; see the notes after them.", "structure": {"cell": {"a": 8.575, "b": 8.574, "c": 7.418, "beta": 125.18}, "sites": [["Zn", "4a", 0, 0.1393, 0], ["Sn", "4a", 0.025, 0.3851, 0.5], ["Sb", "4a", 0.1249, 0.1114, 0.7507], ["As", "4a", 0.1498, 0.3632, 0.2494]], "relaxed_in": "r²SCAN+rVV10", "starting_structure": "a calculated one from the Open Quantum Materials Database"}, "values": {"host_band_gap_eV": 0.51, "stable_charges": [2, 1, 0], "further_charges_may_be_stable": true, "transition_levels": [{"charges": "+2/+1", "above_valence_band_eV": 0.5, "below_conduction_band_eV": 0.01, "kind": "shallow donor"}, {"charges": "+1/0", "above_valence_band_eV": 0.51, "below_conduction_band_eV": 0.0, "kind": "shallow donor"}], "formation_energy_with_fermi_level_at_valence_band_top_eV": {"+2": 0.45, "+1": 0.95, "0": 1.46}, "formation_energy_with_fermi_level_in_mid_gap_eV": 0.96, "growth_for_these_energies": {"favours_the_defect": "most", "chemical_potentials_from_elements_at_0_K_eV": {"Sn": 0.0, "Zn": -0.3}, "in_equilibrium_with": ["the phases into which the crystal would decompose, in its place", "solid ZnSnSb₂ from the Materials Project", "solid SnSb from the Materials Project"]}, "opposite_growth": {"chemical_potentials_from_elements_at_0_K_eV": {"Sn": -0.16, "Zn": -0.08}, "in_equilibrium_with": ["the phases into which the crystal would decompose, in its place", "solid ZnSnAs₂ from the Materials Project", "solid ZnSnSb₂ from the Materials Project", "solid Zn₃As₂ from the Materials Project", "solid ZnSb₂ (structure by analogy)"], "adds_to_formation_energy_eV": 0.38}}, "ground_state": {"method": "r²SCAN+rVV10", "program": "our DFT code", "energy_above_hull_meV_per_atom": 12, "magnetic_order": "none"}, "notes_on_the_results": {"notes": ["Aligned by the mean electrostatic potential, HSE06's valence-band top lies 0.14 eV below r²SCAN+rVV10's, and its conduction-band bottom 0.20 eV above r²SCAN+rVV10's, whose gap is 0.17 eV with the supercell's settings. These values leave out spin–orbit coupling, which narrows the ground state's gap by 0.11 eV. Unless it is said below, a deep level stays put while those edges move, so its depth changes by that edge's shift.", "The level (+2/+1) is shallow: no deeper state of its electron was found by a search that began in PBEsol, and a hydrogen-like model with a calculated band mass of 0.054 free-electron masses binds it by roughly 0.012 eV. The level (+1/0) is shallow: no deeper state of its electron was found by a search that began in PBEsol, and a hydrogen-like model with a calculated band mass of 0.054 free-electron masses binds it by under 0.01 eV.", "At a charge of +2, it has 2 As at 2.65 Å and 2 Sb at 2.82 Å, where Zn had 2 As at 2.46 Å and 2 Sb at 2.63 Å.", "These energies put the crystal 12 meV per atom above its competing phases of other formulas, which is within the functional's error, so it is taken as level with them, which narrows the chemical potentials' range or fixes them.", "No run was made at a negative charge, since the search stops where PBEsol shows no level of the defect's own for more electrons, so such a state isn't ruled out.", "With so narrow a gap in r²SCAN the bands are far from parabolic, so the band mass is rough, and so is a shallow level's depth. Only the nearest neighbours are listed, so longer bonds may be left out.", "The remaining notes are on the crystal's structure and ground state.", "In r²SCAN+rVV10, a gap as narrow as this crystal's is often half the real one, or less."], "on_the_method": {"known_error": "This sort of defect wasn't checked systematically, but donors' levels deeper than 0.1 eV were 0.4 eV from measured ones on average, and anion vacancies' 0.6 eV; formation energies were 0.5 eV off for Schottky and Frenkel pairs, nearly all in halides, and a like calculation of neutral oxygen vacancies was 0.8 eV off."}}, "run_times": {"this_property": ["Our DFT code, r²SCAN single point, 2 runs (8 atoms): 11 s (45 k-points) and 29 s (180 k-points) on 4 vCPUs (AMD EPYC).", "Our DFT code, r²SCAN single point with band energies (8 atoms, 5×5×5 k-mesh, bands at 194 k-points): 17 s on 16 vCPUs (AMD EPYC).", "Our DFT code, r²SCAN single point with band energies, 2 runs (8 atoms, 5×5×5 k-mesh): 19 s (bands at 5 k-points) and 26 s (bands at 20 k-points) on 4 vCPUs (AMD EPYC).", "Our DFT code, HSE06 single point with band energies, 2 runs (8 atoms, 75 k-points): 2.2 min (bands at 3 k-points) and 3.0 min (bands at 5 k-points) on 16 vCPUs (AMD EPYC).", "Our DFT code, r²SCAN single point with band energies (8 atoms, 75 k-points, bands at 4 k-points): 13 s on 4 vCPUs (AMD EPYC).", "Our DFT code, r²SCAN DFPT permittivity and Born charges with their ground state (8 atoms, 36 k-points): 1.9 min on 16 vCPUs (AMD EPYC).", "Our DFT code, r²SCAN DFPT Γ-point phonons with their ground state (8 atoms, 36 k-points): 28 s on 16 vCPUs (AMD EPYC).", "pydefect, finite-size charge corrections, 8 runs: 2 s each on 4 vCPUs, summing to 16 s.", "Its runs, timed or not, include those on the perfect crystal, and any on an element, but not those behind its hull of competing phases."]}}